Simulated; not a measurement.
{"formula": "Ni6Cu2N", "space_group": "Fm-3m", "property": "plasma frequency and Fermi velocity", "method": {"name": "r²SCAN", "program": "The DFT code and BoltzTraP2 26.3.1", "known_error": "In our tests on 28 metals, its plasma frequencies missed the measured ones by 13% in the median and were mostly too high, most of all in the magnets Fe and FeSn, at 1.7 and 2.6 times the measured."}, "notes": ["BoltzTraP2 interpolated the bands from 84 irreducible k-points. The sums over the Fermi surface are at 300 K, without spin–orbit coupling. The plasma frequency is Drude's, unscreened. All electrons are taken to have one mean free path λ, which isn't calculated. Correlations that make electrons heavier are left out."], "values": {"plasma_frequency_eV": 3.35, "rms_fermi_velocity_1e5_m_per_s": 2.44, "resistivity_times_mean_free_path_1e-16_ohm_m2": 11.5}, "structure": {"cell": {"a": 7.17}, "sites": [["Ni", "24e", 0.2569, 0, 0], ["Cu", "8c", 0.25, 0.25, 0.25], ["N", "4a", 0, 0, 0]], "relaxed_in": "r²SCAN", "starting_structure": "a calculated one from the Alexandria database"}, "ground_state": {"method": "r²SCAN", "program": "dft", "energy_above_hull_meV_per_atom": 18, "magnetic_order": "none"}, "notes_on_the_results": {"notes": ["On their own k-mesh, these sums have 0.74 states per eV and atom at the Fermi level."]}, "run_times": {"this_property": ["r²SCAN single point with band energies, 2 runs (9 atoms, 8×8×8 k-mesh): 10 s (bands at 35 k-points) and 11 s (bands at 84 k-points) on 4 vCPUs (AMD EPYC).", "r²SCAN single point with band energies (9 atoms, 8×8×8 k-mesh, bands at 320 k-points): 11 s on 16 vCPUs (AMD EPYC).", "BoltzTraP2, band interpolation and Boltzmann transport, 2 runs (9 atoms, 15 bands): 8 s (35 irreducible k-points) and 9 s (84 irreducible k-points) on 4 vCPUs (AMD EPYC).", "Together these used 5.5 vCPU-minutes."]}}